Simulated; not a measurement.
{"material": "amorphous SiO₂/largely crystalline HfO₂ with an oxide layer of 75% Sr and 25% Te", "family": "dipole layers between amorphous silica and largely crystalline hafnia", "design": {"dopant": "Te", "codopant": "Sr", "share": 75}, "added_cations_1e14_per_cm2": {"Sr": 5.44, "Te": 1.81}, "method": "Learned potentials made this structure. NEP89 quenched the two films, and PET-MAD relaxed them, and then, with every mass set to 25 u, melted the middle of the stack at 5000 K, held it at 3200 K for 4.5 ps, cooled it to 1400 K in 9 ps and then to 100 K, and relaxed it. r²SCAN at 500 eV (PAW, Γ point, dipole correction) then relaxed it for up to 12 steps, towards 0.12 eV/Å. Atoms tagged 0 stayed where the potentials put them, and those tagged 2 moved as one body. The undoped stacks' and crystalline oxides' values were calculated beforehand in the DFT code, with the same PAW files. A threshold shift is the vacuum step of a blank, which is the same stack with a layer of HfO₂, less this stack's.", "check_against_measurements": "This method missed its check: for six elements, differences between mean shifts were 0.32 V off, where 0.25 was allowed and predicting no change gives 0.44. That supports a large change's direction, and not its size. The other quantities are unchecked. Measured with Sr alone, in other stacks: the most negative of five caps of unknown dose (Kirsch et al., Applied Physics Letters, 2008), whose shifts were 0.25 to 0.6 V in size (Sivasubramani et al., VLSI Symposium 2007). No measured shift was compared for Te.", "limits": "There is no silicon channel, gate metal or fixed charge, and the layer was put at the interface by hand. The potentials have no explicit long-range electrostatics. PET-MAD's energies favour large dipoles more than r²SCAN's do, so it probably exaggerates differences between layers. The slab's free faces can set its gap. The melt's height is fixed by an assumed volume for each oxide, which the added thickness mostly repeats.", "note": "This is one small glass. Its step scatters from glass to glass by 0.6 to 1.2 V, depending on the layer, so only the mean of many is a prediction. A state's shares are as the DFT code divides it among the atoms, and another division would give other shares.", "zero_of_the_shifts": "The blank only adds HfO₂ to HfO₂, which should shift nothing, yet its vacuum step lies 0.26 ± 0.05 V from that of the stack with no layer, for an unknown cause. So the zero of these shifts is unsure by about that much, and those from the blank were mostly more negative than the measured ones.", "threshold_shift_of_all_cells_V": {"mean": -1.175, "standard_error": 0.09, "cells": 128, "mean_from_the_stack_with_no_layer": -0.911}, "r2SCAN": {"vacuum_step_hafnia_less_silica_eV": -0.043, "slab_gap_eV": 3.466, "highest_filled_state_shares": {"O": 0.95, "Si": 0.0, "Hf": 0.04, "Sr": 0.0, "Te": 0.0}, "lowest_empty_state_shares": {"O": 0.6, "Si": 0.19, "Hf": 0.01, "Sr": 0.19, "Te": 0.02}, "threshold_shift_V": -1.961, "largest_force_left_eV_per_angstrom": 0.064, "dopants": {"Sr": {"effective_coordination_number": 5.45, "oxygen_bond_angstrom": 2.497, "share_of_its_oxygens_on_Si": 0.63, "share_of_its_oxygens_on_Hf": 0.37}, "Te": {"effective_coordination_number": 3.81, "oxygen_bond_angstrom": 1.984, "share_of_its_oxygens_on_Si": 0.12, "share_of_its_oxygens_on_Hf": 0.88}}, "Si_O_Si_bridges": 42, "oxygens_on_one_Si": 12, "O_O_bonds": 0}, "structure_from_the_learned_potentials": {"cell_angstrom": [10.5, 10.5, 30.0], "elements": "O O Si O Si Si Si O O O O Si O O O O O O O Si O Si O Si O Si Si O O Si O Si O O O O O Si O O Si O Si Si O O Si O O O O Si Si O O O Si O Si O O O O O O O O Si O Si Si O Hf O O Hf O Hf O O Hf O Hf O O O O O Hf Hf O O Hf O O O O Hf O O Hf O O O O O O O Hf Hf O O O O Hf O Hf O Hf Hf O O Hf Hf Hf O O Hf O O Hf O Hf O O O O Hf O Hf O O O O O Sr O Sr O O O Sr O O Sr Te Sr O O Sr Te O", "tags": "011100011011011010010101011011011011110001000101111110110001100010011101221111111222212112211211212112111122122121222221122211212222211122112121111111111111111111", "positions_angstrom": [[1.367, 3.552, 9.227], [4.629, 4.769, 14.316], [6.79, 5.013, 9.799], [8.616, 4.84, 12.884], [2.68, 0.043, 7.432], [1.785, 3.06, 7.731], [7.221, 2.867, 6.116], [5.066, 8.704, 13.555], [9.009, 10.453, 10.936], [1.906, 1.447, 7.664], [6.044, 0.057, 15.336], [4.939, 9.488, 12.059], [5.672, 4.278, 8.819], [1.497, 0.272, 13.568], [6.842, 5.228, 15.487], [3.459, 10.0, 8.778], [2.451, 2.738, 14.141], [0.466, 3.497, 6.806], [2.461, 7.602, 8.758], [9.009, 1.503, 13.449], [6.526, 1.433, 5.714], [5.436, 4.393, 15.686], [8.234, 2.994, 7.468], [7.765, 9.41, 10.646], [9.153, 5.465, 6.738], [5.573, 9.024, 15.136], [7.672, 6.58, 15.856], [6.089, 9.77, 6.948], [6.503, 9.153, 11.589], [6.832, 1.51, 15.536], [8.081, 5.749, 9.056], [10.069, 9.215, 10.847], [2.53, 4.467, 11.423], [5.876, 3.805, 6.329], [0.44, 8.718, 14.9], [8.824, 8.115, 10.703], [10.328, 4.282, 11.035], [1.312, 3.582, 10.87], [10.291, 7.312, 8.051], [7.688, 7.738, 7.526], [4.943, 3.433, 7.639], [1.67, 6.963, 16.459], [8.811, 6.591, 7.859], [9.366, 3.856, 6.586], [3.839, 0.305, 6.284], [3.917, 8.522, 10.985], [5.399, 0.698, 6.681], [1.32, 2.201, 11.782], [7.599, 3.847, 10.64], [6.707, 7.902, 15.55], [4.731, 4.846, 17.076], [9.682, 5.572, 13.984], [8.878, 3.819, 11.616], [5.242, 8.067, 8.738], [6.015, 5.908, 10.852], [8.958, 2.265, 12.037], [3.756, 8.474, 9.31], [8.5, 3.417, 5.196], [6.584, 8.789, 8.116], [5.745, 2.75, 15.625], [0.501, 6.109, 13.256], [1.533, 9.385, 7.135], [3.312, 3.668, 7.429], [7.314, 9.8, 9.165], [7.566, 1.792, 14.086], [0.505, 9.265, 9.528], [5.182, 1.82, 7.871], [0.312, 9.663, 13.662], [8.654, 6.764, 14.54], [1.329, 1.882, 13.427], [1.046, 8.33, 8.314], [0.469, 8.899, 12.154], [8.383, 9.655, 23.269], [4.885, 0.591, 24.797], [10.112, 4.698, 15.226], [1.172, 0.346, 19.134], [1.429, 9.402, 21.005], [4.983, 5.306, 19.312], [8.388, 9.261, 21.145], [4.808, 1.541, 21.17], [10.182, 8.173, 20.597], [10.13, 5.523, 22.988], [1.378, 4.404, 23.273], [3.133, 0.267, 22.985], [3.131, 5.515, 22.979], [1.338, 1.607, 20.792], [10.133, 0.272, 22.977], [8.368, 4.223, 21.089], [1.395, 5.309, 19.32], [6.633, 6.991, 24.37], [1.381, 0.589, 24.798], [10.16, 9.432, 19.022], [4.897, 0.132, 19.669], [1.378, 3.032, 24.748], [4.862, 9.322, 21.233], [0.218, 6.943, 18.658], [4.878, 3.033, 24.752], [3.134, 8.017, 17.45], [3.13, 2.989, 22.791], [6.326, 9.283, 19.141], [6.619, 2.728, 20.655], [8.38, 5.843, 24.804], [1.552, 9.291, 17.421], [1.404, 4.154, 21.045], [6.494, 6.602, 19.056], [1.531, 1.482, 17.27], [10.131, 8.246, 22.791], [6.632, 8.244, 22.787], [6.665, 8.017, 20.616], [10.132, 6.993, 24.376], [4.882, 5.842, 24.793], [4.825, 6.792, 20.832], [10.133, 2.996, 22.79], [8.414, 6.355, 17.245], [3.133, 6.988, 24.366], [3.132, 8.241, 22.783], [10.133, 1.74, 24.371], [6.634, 0.272, 22.98], [6.633, 1.738, 24.375], [3.111, 2.614, 20.802], [8.328, 1.704, 20.806], [8.383, 0.59, 24.797], [1.382, 9.655, 23.269], [3.132, 1.738, 24.376], [9.991, 2.804, 20.635], [4.873, 4.132, 21.046], [8.381, 8.285, 24.743], [3.142, 7.9, 20.743], [4.881, 8.283, 24.741], [8.384, 3.031, 24.745], [4.881, 4.4, 23.273], [6.633, 5.519, 22.981], [8.382, 4.407, 23.275], [9.347, 10.41, 13.541], [6.172, 1.514, 19.078], [10.164, 1.626, 18.953], [1.384, 8.283, 24.742], [4.883, 9.654, 23.269], [1.686, 4.165, 17.238], [8.249, 5.454, 19.19], [1.384, 5.842, 24.799], [6.711, 4.113, 19.1], [6.627, 2.993, 22.794], [1.417, 6.79, 20.797], [4.564, 0.495, 12.11], [1.792, 6.711, 11.487], [3.234, 1.28, 19.062], [4.315, 2.878, 12.604], [10.349, 2.17, 14.144], [7.954, 1.47, 16.643], [3.177, 3.844, 19.146], [9.977, 2.902, 16.764], [8.548, 6.882, 20.507], [3.438, 9.127, 19.097], [2.077, 5.068, 14.934], [0.139, 8.046, 16.939], [8.165, 0.255, 18.779], [4.332, 8.683, 16.086], [10.046, 4.33, 19.085], [6.449, 6.388, 13.03], [2.957, 2.721, 17.436], [3.192, 6.495, 18.845]]}, "structure_after_r2SCAN": {"cell_angstrom": [10.5, 10.5, 30.0], "elements": "O O Si O Si Si Si O O O O Si O O O O O O O Si O Si O Si O Si Si O O Si O Si O O O O O Si O O Si O Si Si O O Si O O O O Si Si O O O Si O Si O O O O O O O O Si O Si Si O Hf O O Hf O Hf O O Hf O Hf O O O O O Hf Hf O O Hf O O O O Hf O O Hf O O O O O O O Hf Hf O O O O Hf O Hf O Hf Hf O O Hf Hf Hf O O Hf O O Hf O Hf O O O O Hf O Hf O O O O O Sr O Sr O O O Sr O O Sr Te Sr O O Sr Te O", "tags": "011100011011011010010101011011011011110001000101111110110001100010011101221111111222212112211211212112111122122121222221122211212222211122112121111111111111111111", "positions_angstrom": [[1.367, 3.552, 9.227], [4.487, 4.918, 14.133], [6.755, 5.065, 9.779], [8.528, 4.916, 12.806], [2.68, 0.043, 7.432], [1.785, 3.06, 7.731], [7.221, 2.867, 6.116], [4.937, 8.777, 13.48], [9.005, 10.512, 10.886], [1.906, 1.447, 7.664], [5.848, 0.176, 15.225], [4.889, 9.573, 12.01], [5.672, 4.278, 8.819], [1.392, 0.4, 13.583], [6.68, 5.352, 15.332], [3.459, 10.0, 8.778], [2.317, 2.857, 14.177], [0.466, 3.497, 6.806], [2.461, 7.602, 8.758], [8.893, 1.581, 13.395], [6.526, 1.433, 5.714], [5.263, 4.529, 15.519], [8.234, 2.994, 7.468], [7.752, 9.464, 10.658], [9.153, 5.465, 6.738], [5.417, 9.125, 15.057], [7.522, 6.692, 15.738], [6.089, 9.77, 6.948], [6.475, 9.259, 11.591], [6.654, 1.625, 15.395], [8.081, 5.749, 9.056], [10.05, 9.264, 10.833], [2.437, 4.587, 11.398], [5.876, 3.805, 6.329], [0.342, 8.777, 14.827], [8.802, 8.165, 10.734], [10.234, 4.328, 10.945], [1.236, 3.678, 10.857], [10.291, 7.312, 8.051], [7.688, 7.738, 7.526], [4.943, 3.433, 7.639], [1.431, 7.059, 16.407], [8.811, 6.591, 7.859], [9.366, 3.856, 6.586], [3.839, 0.305, 6.284], [3.905, 8.56, 10.968], [5.399, 0.698, 6.681], [1.256, 2.321, 11.803], [7.498, 3.886, 10.633], [6.576, 8.029, 15.438], [4.508, 4.996, 16.867], [9.564, 5.69, 13.894], [8.804, 3.875, 11.567], [5.242, 8.067, 8.738], [5.971, 6.031, 10.748], [8.896, 2.321, 11.972], [3.756, 8.474, 9.31], [8.5, 3.417, 5.196], [6.584, 8.789, 8.116], [5.576, 2.883, 15.431], [0.388, 6.214, 13.166], [1.533, 9.385, 7.135], [3.312, 3.668, 7.429], [7.314, 9.8, 9.165], [7.41, 1.854, 13.947], [0.505, 9.265, 9.528], [5.182, 1.82, 7.871], [0.227, 9.769, 13.635], [8.509, 6.872, 14.42], [1.204, 2.004, 13.446], [1.046, 8.33, 8.314], [0.458, 9.014, 12.136], [8.137, 9.793, 23.103], [4.639, 0.728, 24.63], [9.974, 4.827, 15.144], [0.926, 0.448, 19.004], [1.183, 9.531, 20.812], [4.743, 5.428, 19.18], [8.145, 9.397, 20.963], [4.572, 1.649, 21.012], [9.928, 8.288, 20.453], [9.885, 5.66, 22.822], [1.133, 4.541, 23.107], [2.887, 0.405, 22.818], [2.886, 5.652, 22.812], [1.101, 1.726, 20.651], [9.887, 0.41, 22.81], [8.125, 4.351, 20.921], [1.159, 5.418, 19.16], [6.387, 7.128, 24.204], [1.135, 0.727, 24.631], [9.909, 9.532, 18.84], [4.657, 0.241, 19.508], [1.133, 3.169, 24.581], [4.629, 9.441, 21.067], [-0.036, 7.065, 18.545], [4.632, 3.17, 24.585], [2.921, 8.121, 17.318], [2.885, 3.126, 22.625], [6.086, 9.392, 18.971], [6.358, 2.838, 20.493], [8.134, 5.98, 24.637], [1.341, 9.392, 17.326], [1.179, 4.274, 20.862], [6.268, 6.712, 18.924], [1.296, 1.574, 17.108], [9.886, 8.383, 22.624], [6.386, 8.382, 22.62], [6.429, 8.146, 20.462], [9.887, 7.13, 24.209], [4.636, 5.979, 24.626], [4.578, 6.906, 20.676], [9.887, 3.134, 22.623], [8.219, 6.45, 17.135], [2.887, 7.125, 24.2], [2.886, 8.378, 22.616], [9.888, 1.877, 24.205], [6.388, 0.409, 22.813], [6.387, 1.875, 24.208], [2.876, 2.724, 20.655], [8.076, 1.836, 20.639], [8.138, 0.727, 24.631], [1.136, 9.792, 23.102], [2.887, 1.875, 24.209], [9.754, 2.92, 20.479], [4.628, 4.251, 20.895], [8.136, 8.422, 24.577], [2.902, 8.012, 20.598], [4.636, 8.42, 24.574], [8.138, 3.169, 24.579], [4.636, 4.537, 23.106], [6.387, 5.656, 22.815], [8.137, 4.544, 23.109], [9.252, 10.496, 13.5], [5.907, 1.636, 18.896], [9.93, 1.731, 18.813], [1.139, 8.42, 24.575], [4.638, 9.791, 23.102], [1.464, 4.232, 17.14], [8.004, 5.553, 19.09], [1.138, 5.979, 24.632], [6.456, 4.226, 18.943], [6.381, 3.13, 22.628], [1.185, 6.905, 20.651], [4.486, 0.57, 12.019], [1.894, 6.861, 11.608], [2.98, 1.383, 18.906], [4.172, 2.925, 12.604], [10.204, 2.276, 14.117], [7.772, 1.592, 16.5], [2.994, 3.932, 18.983], [9.763, 3.039, 16.682], [8.31, 7.002, 20.383], [3.229, 9.23, 18.939], [1.93, 5.186, 14.932], [-0.09, 8.174, 16.876], [7.927, 0.379, 18.641], [4.159, 8.767, 15.972], [9.812, 4.445, 18.93], [6.33, 6.476, 12.951], [2.729, 2.782, 17.304], [2.954, 6.594, 18.689]]}, "run_times": ["melt and quench of 2 cells with the learned potential PET-MAD, 64 runs (162 atoms): 2,706 to 5,179 s each on 4 vCPUs (AMD EPYC, Intel Xeon).", "r²SCAN relaxation, 128 runs (162 atoms): 121 to 1,333 s each on 16 vCPUs (AMD EPYC, Intel Xeon).", "HSE06 single point, 4 runs (162 atoms): 609 to 1,243 s each on 16 vCPUs (AMD EPYC, Intel Xeon)."]}